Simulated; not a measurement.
{"formula": "Sr7H12Cl2", "space_group": "P-6", "property": "Seebeck coefficient against doping and temperature", "of": {"carriers": "electrons"}, "method": {"name": "Boltzmann equation at a constant relaxation time, on r²SCAN's bands with spin–orbit coupling", "program": "The DFT code and BoltzTraP2 26.3.1", "known_error": "In our only tests with gaps over 1 eV in r²SCAN, on three oxides and TiCoSb, whose gaps reach 2.2 eV, it fell short of all 14 measured coefficients, typically by a third. Our checks add no k-points between the lines that a note describes, so a value can occasionally be off by several times what they show, above all where many bands cross near an edge, as in a supercell."}, "notes": ["Each mass is that of one parabolic band with as many electrons and the same conductivity or Seebeck coefficient.", "The values without an axis are for grains of all orientations side by side.", "While one sign of carrier conducts, the coefficient depends on how the relaxation time changes with energy, and not on its length. The second set of values has scattering in proportion to the density of states, which in doped crystals missed measurements by more, nearly always falling short, and sometimes had the wrong sign.", "Doping only moves the Fermi level in the static crystal's bands, which is crude at 10²¹ per cm³. Phonon drag and polarons are left out, and whether the crystal can be so doped or so heated isn't calculated.", "The remaining notes are on the crystal's structure and ground state.", "The gap in r²SCAN is typically 20 to 30% too narrow, by our tests."], "caution": "Some of these results are doubtful; see the notes after them.", "structure": {"cell": {"a": 9.962, "c": 3.933}, "sites": [["Sr", "1a", 0, 0, 0], ["Sr", "3j", 0.4123, 0.1077, 0], ["Sr", "3k", 0.1172, 0.7174, 0.5], ["H", "3j", 0.1188, 0.2766, 0], ["H", "3j", 0.4248, 0.3652, 0], ["H", "3k", 0.0489, 0.4396, 0.5], ["H", "3k", 0.2161, 0.113, 0.5], ["Cl", "1c", "1/3", "2/3", 0], ["Cl", "1f", "2/3", "1/3", 0.5]], "relaxed_in": "r²SCAN", "starting_structure": "a calculated one from the Materials Project"}, "values": {"net_doping_per_cm3": [1e+18, 1e+19, 1e+20, 1e+21], "seebeck_coefficient_microvolt_per_K": {"300 K": [-725, -526, -328, -132], "600 K": [-788, -589, -391, -195], "900 K": [-819, -621, -422, -224]}, "seebeck_coefficient_with_scattering_by_density_of_states_microvolt_per_K": {"300 K": [-698, -500, -305, -117], "600 K": [-763, -564, -366, -170], "900 K": [-797, -599, -400, -203]}, "seebeck_coefficient_by_axis_microvolt_per_K": {"a": {"300 K": [-714, -515, -317, -123], "600 K": [-777, -579, -381, -185], "900 K": [-818, -620, -421, -226]}, "c": {"300 K": [-732, -534, -335, -138], "600 K": [-794, -596, -397, -200], "900 K": [-820, -622, -423, -223]}}, "conductivity_over_relaxation_time_1e18_per_ohm_m_s": {"300 K": [0.0096, 0.096, 0.96, 9.4], "600 K": [0.009, 0.09, 0.9, 8.8], "900 K": [0.0081, 0.081, 0.81, 7.9]}, "conductivity_over_relaxation_time_by_axis_1e18_per_ohm_m_s": {"a": {"300 K": [0.0059, 0.059, 0.59, 5.5], "600 K": [0.0051, 0.051, 0.51, 4.8], "900 K": [0.0045, 0.045, 0.44, 4.3]}, "c": {"300 K": [0.017, 0.17, 1.7, 17], "600 K": [0.017, 0.17, 1.7, 17], "900 K": [0.016, 0.16, 1.5, 15]}}, "fermi_level_above_the_conduction_band_bottom_eV": {"300 K": [-0.15, -0.09, -0.03, 0.05], "600 K": [-0.36, -0.24, -0.12, 0.02], "900 K": [-0.58, -0.4, -0.22, -0.03]}, "conductivity_mass_in_electron_masses": {"300 K": [3.0, 3.0, 2.9, 3.0], "600 K": [3.1, 3.1, 3.1, 3.2], "900 K": [3.5, 3.5, 3.5, 3.6]}, "seebeck_mass_in_electron_masses": {"300 K": [6.0, 6.0, 5.9, 5.1], "600 K": [4.9, 4.9, 4.9, 4.6], "900 K": [4.2, 4.2, 4.1, 3.9]}, "highest_power_factor_over_relaxation_time_1e10_W_per_m_K2_s": {"300 K": 17, "600 K": 33, "900 K": 40}, "doping_at_that_power_factor_per_cm3": {"300 K": 6e+20, "600 K": 1e+21, "900 K": 1e+21}, "seebeck_coefficient_at_that_power_factor_microvolt_per_K": {"300 K": -170, "600 K": -195, "900 K": -224}, "gap_of_these_bands_eV": 4.4}, "ground_state": {"method": "r²SCAN", "program": "dft", "energy_above_hull_meV_per_atom": 0, "magnetic_order": "none"}, "notes_on_the_results": {"notes": ["The bands have a gap of 4.40 eV, against a gap of 4.42 eV without spin–orbit coupling.", "Within 0.3 eV of their bottom, the conduction bands have minima at H (2 valleys, in one spin–orbit branch), at H (one valley, in one spin–orbit branch, 0.02 eV higher), at Γ (one valley, 0.02 eV higher), at H (2 valleys, in one spin–orbit branch, 0.07 eV higher) and further off at other points. Valleys with a barrier of under 15 meV between them count as one. Where the coupling parts the spins, a valley that is named for a point may lie beside it. Where two bands cross, the interpolation can make the crossing look like a valley.", "The sums count the calculated bands' states within 1.2 eV of the band edges, with BoltzTraP2's limit on the Fermi function's argument (fd._FD_XMAX) set to 60. For the second set, our script finds the mean squared velocity at each energy in bins of 0.005 meV, on up to eight randomly shifted k-meshes.", "BoltzTraP2 interpolated the bands from 312 k-points that symmetry leaves distinct, and misses further points near the edges by about 1 meV. The crystal's lattice planes lie up to 8.6 Å apart, so each k-point near a band edge was put on a line of 16 across the zone, at right angles to those planes. As a check, the sums were repeated with lines of half as many, with other random shifts. That changes the given tables of Seebeck coefficients and conductivities by 2% or less, with a coefficient's size taken as at least 86 μV/K and at most 500.", "The highest power factor is sought among the dopings of 10¹⁷ to 10²¹ per cm³ that give the coefficient the carriers' own sign, and leave the Fermi level within 0.5 eV of the gap. At 600 and 900 K it is still rising at one of those limits."]}, "run_times": {"this_property": ["r²SCAN+SOC single point with band energies, 2 runs (21 atoms, 54 k-points): 23 s (bands at 24 k-points) and 48 s (bands at 110 k-points) on 16 vCPUs (AMD EPYC).", "r²SCAN+SOC single point with band energies (21 atoms, 54 k-points, bands at 216 k-points): 7.0 min on 16 vCPUs (Intel Xeon).", "BoltzTraP2, band interpolation and Boltzmann transport, 2 runs (21 atoms, 40 bands): 33 s (124 irreducible k-points) and 39 s (312 irreducible k-points) on 4 vCPUs (AMD EPYC).", "BoltzTraP2, band interpolation and search for valleys (21 atoms, 40 bands, 102 irreducible k-points): 2 s on 4 vCPUs (AMD EPYC).", "Together these used 2.3 vCPU-hours."]}}